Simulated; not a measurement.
{"formula": "ScIr2B2", "space_group": "I4/mmm", "property": "plasma frequency and Fermi velocity", "method": {"name": "r²SCAN", "program": "The DFT code and BoltzTraP2 26.3.1", "known_error": "In our tests on 28 metals, its plasma frequencies missed the measured ones by 13% in the median and were mostly too high, most of all in the magnets Fe and FeSn, at 1.7 and 2.6 times the measured."}, "notes": ["BoltzTraP2 interpolated the bands from 301 irreducible k-points. The sums over the Fermi surface are at 300 K, without spin–orbit coupling. The plasma frequency is Drude's, unscreened. All electrons are taken to have one mean free path λ, which isn't calculated. Correlations that make electrons heavier are left out."], "caution": "The crystal's structure or ground state is in some doubt; see the notes after the results.", "values": {"plasma_frequency_eV": 5.28, "rms_fermi_velocity_1e5_m_per_s": 6.35, "resistivity_times_mean_free_path_1e-16_ohm_m2": 11.7, "lowest_plasma_frequency_eV": 4.74, "highest_plasma_frequency_eV": 6.23, "resistivity_times_mean_free_path_along_best_axis_1e-16_ohm_m2": 8.15, "resistivity_times_mean_free_path_along_worst_axis_1e-16_ohm_m2": 15.0}, "structure": {"cell": {"a": 3.816, "c": 8.455}, "sites": [["Sc", "2a", 0, 0, 0], ["Ir", "4d", 0, 0.5, 0.25], ["B", "4e", 0, 0, 0.383]], "relaxed_in": "r²SCAN", "starting_structure": "a calculated one, made by putting other elements into a structure from the Materials Project or the Crystallography Open Database and relaxing it with the learned potential PET-OMat"}, "ground_state": {"method": "r²SCAN", "program": "dft", "energy_above_hull_meV_per_atom": 47, "magnetic_order": "none"}, "notes_on_the_results": {"notes": ["The plasma frequency is 4.74 eV in the ab plane and 6.23 along c, with a root mean square of 5.28. On their own k-mesh, these sums have 0.33 states per eV and atom at the Fermi level.", "The resistivity times λ is 15.0 × 10⁻¹⁶ Ω m² in the ab plane and 8.15 along c, with a harmonic mean of 11.7.", "The remaining notes are on the crystal's structure and ground state.", "Learned potentials relaxed some other structures of this formula and put them higher, and DFT didn't calculate them, so one may still be lower."]}, "run_times": {"this_property": ["r²SCAN single point with band energies, 3 runs (5 atoms, 800 k-points): from 8 s (bands at 114 k-points) to 13 s (bands at 320 k-points) on 4 vCPUs (AMD EPYC), summing to 34 s.", "BoltzTraP2, band interpolation and Boltzmann transport, 2 runs (5 atoms, 5 bands): 8 s (114 irreducible k-points) and 10 s (301 irreducible k-points) on 4 vCPUs (AMD EPYC).", "Together these used 3.5 vCPU-minutes."]}}